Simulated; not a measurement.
{"formula": "SrCu2GeS4", "space_group": "P3_221", "property": "point defect", "of": {"defect": "Sb on Ge's site"}, "method": {"name": "HSE06 supercell at one k-point, with the atoms held where r²SCAN left them after a search in PBEsol, and corrected for its size", "program": "VASP 6.6.1, with our DFT code for the band gap and the permittivities, and pydefect 0.10.1 for the correction", "known_error": "Twenty donors' levels were 0.13 eV from measured ones on average, but the eight deeper than 0.1 eV were 0.3 off and the worst 1.2."}, "notes": ["Charges from +1 to −1 were calculated, in a supercell of 72 atoms whose images lie 10.6 Å apart. There, at one mean-value k-point, away from Γ, VASP relaxed eleven defect structures with PBEsol, and then, with r²SCAN, the best at each charge that the defect held. A relaxation stops, often at its first step in the second functional, once it is predicted to gain under 4 meV more in the first or 8 meV in the second, and that gain is counted. One that runs out of steps may have up to 50 meV left. The size correction (after Kumagai and Oba) uses a static permittivity of 10.7 to 11.0 by axis.", "Only the nearest neighbours are listed, so longer bonds may be left out.", "The remaining notes are on the crystal's structure and ground state.", "r²SCAN puts Cu's and Ag's filled d levels too high, so such a compound's gap is typically 0.6 to 1.1 eV too narrow, and can close."], "caution": "Some of these results are doubtful; see the notes after them.", "structure": {"cell": {"a": 6.138, "c": 15.208}, "sites": [["Sr", "3a", 0.4454, 0, "2/3"], ["Cu", "6c", 0.0752, 0.4237, 0.5782], ["Ge", "3b", 0.2854, 0, "1/6"], ["S", "6c", 0.0371, 0.5277, 0.948], ["S", "6c", 0.1022, 0.7674, 0.5022]], "relaxed_in": "r²SCAN", "starting_structure": "a measured one from the Crystallography Open Database"}, "values": {"host_band_gap_eV": 2.39, "stable_charges": [1, 0, -1], "transition_levels": [{"charges": "+1/0", "above_valence_band_eV": 1.26, "below_conduction_band_eV": 1.12}, {"charges": "0/-1", "above_valence_band_eV": 1.37, "below_conduction_band_eV": 1.02}]}, "ground_state": {"method": "r²SCAN", "program": "our DFT code", "energy_above_hull_meV_per_atom": 0, "magnetic_order": "none"}, "notes_on_the_results": {"notes": ["VASP then ran HSE06 on three of the defect's structures and on the perfect cell, with the atoms held. Those are the states that were stable in r²SCAN or might become so, and the hybrid hasn't tested any other charge. The valence-band top is the perfect cell's highest level, moved by r²SCAN's step from its k-point to the true top, and the gap of 2.4 eV is HSE06's by our DFT code.", "As the Fermi level rises through the gap, the defect's charge goes from +1 to 0, then −1. (+1/0) lies 1.26 eV above the valence-band top and 1.12 eV below the conduction-band bottom. (0/−1) lies 1.37 eV above the valence-band top and 1.02 eV below the conduction-band bottom.", "Counting from the valence-band top, the study from r²SCAN's energies, in the same gap, has (+1/0) at 1.17 eV; (0/−1) at 1.37 eV.", "At a charge of +1, it has 4 S at 2.39 Å, where Ge had 4 S at 2.23 Å. At a charge of 0, with one unpaired electron and 77% of the atoms' spin on four S and one Sb, it has 4 S at 2.47 to 2.51 Å, where Ge had 4 S at 2.23 Å. At a charge of −1, it has 4 S at 2.52 to 2.61 Å, where Ge had 4 S at 2.23 Å, and lies 0.6 Å off the site.", "The charge 0 is stable by only 0.06 eV, which is within this method's error, so it may not be stable at all.", "The remaining notes are on the crystal's structure and ground state.", "The crystal's relaxation began in space group P3_2 with 24 atoms in the primitive cell, and ended within 0.03 Å of the higher symmetry of space group P3_221.", "An estimate puts this formula's other structure higher. It rests on a stored DFT result in ABINIT's r²SCAN, shifted by a fit to the scale of our DFT code's r²SCAN. Only the shift depends on a structure that a learned potential relaxed."]}, "run_times": {"this_property": ["Our DFT code, r²SCAN single point, 2 runs (24 atoms): 23 s (72 k-points) and 28 s (32 k-points) on 4 vCPUs.", "Our DFT code, HSE06 single point with band energies (24 atoms, 32 k-points, bands at 4 k-points): 4.4 min on 16 vCPUs (AMD EPYC).", "Our DFT code, r²SCAN single point with band energies (24 atoms, 50 k-points, bands at 4 k-points): 16 s on 16 vCPUs (AMD EPYC).", "Our DFT code, r²SCAN DFPT Γ-point phonons, permittivity and Born charges with their ground state (24 atoms, 36 k-points, further k-points of its own for the field's response): 4.0 min on 16 vCPUs (Intel Xeon).", "pydefect, finite-size charge corrections, 12 runs: 2 to 3 s each on 4 vCPUs, summing to 30 s.", "Its runs, timed or not, include those on the perfect crystal, and the semilocal search for the defect's structures."]}}